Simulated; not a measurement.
{"formula": "C9H10BrIO", "space_group": "P-1", "property": "spin–orbit splittings at the band edges", "method": {"name": "r²SCAN with spin–orbit coupling", "program": "dft", "known_error": "In our tests on 11 semiconductors with no atom heavier than tellurium, r²SCAN's split-off energies were typically 5% under the measured ones (in Carrier and Wei, arXiv:cond-mat/0403409), while its gaps are usually too narrow, and its spin splittings have had only one test against measurement (Sakano et al., arXiv:1205.3005)."}, "notes": ["The bands, and so the gap, were made self-consistent with spin–orbit coupling, with no atom moved.", "The crystal has an inversion, which with time reversal keeps every level twofold, so no band's spins are split.", "Coordinates of k are in the reciprocal axes of the conventional cell.", "The remaining notes are on the crystal's structure and ground state.", "In a crystal of molecules, the gap in r²SCAN+rVV10 was typically 35 to 45% narrower than by G₀W₀ in our tests."], "values": {"r²SCAN_gap_without_the_coupling_eV": 2.79, "r²SCAN_gap_with_the_coupling_eV": 2.78, "valence_top_at": "zone-boundary point k = (0, 0.5, −0.5)", "conduction_bottom_at": "zone-boundary point k = (0.5, −0.5, 0)", "valence_spin_splitting_meV": 0, "valence_spin_splitting_coefficient_α_eV_Å": 0, "conduction_spin_splitting_meV": 0, "conduction_spin_splitting_coefficient_α_eV_Å": 0}, "structure": {"cell": {"a": 7.931, "b": 8.353, "c": 8.993, "alpha": 106.12, "beta": 90.26, "gamma": 116.7}, "sites": [["C", "2i", 0.0102, 0.3094, 0.3586], ["C", "2i", -0.0077, 0.6365, 0.7741], ["C", "2i", 0.1044, 0.3192, 0.1054], ["C", "2i", 0.1092, 0.212, 0.3731], ["C", "2i", 0.2002, 0.2211, 0.1234], ["C", "2i", 0.2079, 0.1669, 0.2547], ["C", "2i", 0.2411, 0.9151, 0.3379], ["C", "2i", 0.3323, 0.0749, 0.2669], ["C", "2i", 0.473, 0.7753, 0.638], ["H", "2i", 0.0666, 0.658, 0.5483], ["H", "2i", 0.0714, 0.5621, 0.7857], ["H", "2i", 0.1042, 0.3596, 0.0009], ["H", "2i", 0.1122, 0.1728, 0.4779], ["H", "2i", 0.0973, 0.8136, 0.2764], ["H", "2i", 0.234, 0.9715, 0.4615], ["H", "2i", 0.3286, 0.8434, 0.3299], ["H", "2i", 0.3843, 0.8426, 0.6306], ["H", "2i", 0.4019, 0.666, 0.6935], ["H", "2i", 0.5116, 0.2919, 0.4804], ["O", "2i", 0.354, -0.0097, 0.1111], ["I", "2i", 0.3634, 0.1422, 0.9615], ["Br", "2i", 0.3275, 0.3337, 0.7754]], "relaxed_in": "r²SCAN+rVV10", "starting_structure": "a measured one from the Crystallography Open Database"}, "ground_state": {"method": "r²SCAN+rVV10", "program": "dft", "energy_above_hull_meV_per_atom": 214, "magnetic_order": "none"}, "notes_on_the_results": {"notes": ["Without the coupling, neither edge is a threefold level that lies clear of the other bands, so no split-off energy is given."]}, "run_times": {"this_property": ["r²SCAN single point, 2 runs (44 atoms): 6 s (3×3×3 k-mesh) and 11 s (80 k-points) on 16 vCPUs (AMD EPYC).", "r²SCAN single point with band energies, 3 runs (44 atoms, 3×3×3 k-mesh): from 13 s (bands at 30 k-points) to 16 s (bands at 107 k-points) on 16 vCPUs, summing to 43 s.", "r²SCAN+SOC single point with band energies (44 atoms, 3×3×3 k-mesh, with a search for the band edges over many further k-points): 22 s on 16 vCPUs (AMD EPYC).", "Together these used 22 vCPU-minutes."]}}